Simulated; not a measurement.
{"formula": "MgZnTe2", "space_group": "Cm", "property": "orbital make-up of the electronic states", "method": {"name": "r²SCAN+rVV10, with Löwdin's projections of the states", "program": "our DFT code", "known_error": "In our tests on 61 crystals, our DFT code and VASP agreed within 0.05 eV on a centre and 1 point on a share nine times in ten, but another choice of orbitals often changes a share by 10 to 60% of itself, and typically moves a centre by 0.1 eV, or by 0.3 for an early metal's d and 0.7 for a metal's p."}, "notes": ["Our DFT code projects the states on free atoms' orbitals, made orthogonal by Löwdin's method, and our own script averages over energy, so counts and shares are approximate.", "A shell's centre is the mean energy of the middle 80% of its filled states, over all its element's atoms, and its marks are the means around their 10% and 90% points. Its count includes its share of the bonds, so a formally empty shell has one too.", "In our tests against measurement (in arXiv:1505.05245 and arXiv:2007.11150), r²SCAN put the d states of Zn and Cd 1.6 to 3.2 eV too high.", "Energies are from the valence-band top, and states are counted down to −17 eV. A shell may have gaps between its marks, so its centre is a mean and needn't be a level. Weight in a distant band can pull a mark far out, and the centre too.", "The shares of the highest filled and the lowest empty state are means over any states that are degenerate with them. Those within 0.3 eV can differ, since a flatter band nearby can outweigh that state.", "These states are calculated without spin–orbit coupling, which would split Te 5p.", "The remaining notes are on the crystal's structure and ground state.", "The gap in r²SCAN+rVV10 is typically 20 to 30% too narrow, by our tests.", "With spin–orbit coupling a gap in r²SCAN+rVV10 is usually too narrow, so it needn't be nearer the real one than the gap without."], "caution": "Some of these results are doubtful; see the notes after them.", "structure": {"cell": {"a": 16.352, "b": 4.411, "c": 7.682, "beta": 117.47}, "sites": [["Mg", "2a", 0, 0, 0], ["Mg", "2a", 0.2435, 0, 0.9087], ["Zn", "2a", 0.4933, 0, 0.4899], ["Zn", "2a", 0.7493, 0, 0.4176], ["Te", "2a", 0.0528, 0, 0.7055], ["Te", "2a", 0.3096, 0, 0.3157], ["Te", "2a", 0.5658, 0, 0.2431], ["Te", "2a", 0.8096, 0, 0.8002]], "relaxed_in": "r²SCAN+rVV10", "starting_structure": "a calculated one from the Alexandria database"}, "values": {"filled_shells": {"Zn 3d": {"electrons_per_atom": 10.0, "centre_eV": -6.56, "lower_mark_eV": -6.7, "upper_mark_eV": -6.4}, "Te 5s": {"electrons_per_atom": 1.9, "centre_eV": -10.56, "lower_mark_eV": -11.0, "upper_mark_eV": -8.7}, "Te 5p": {"electrons_per_atom": 5.2, "centre_eV": -1.91, "lower_mark_eV": -4.0, "upper_mark_eV": -0.7}}, "shares_within_0.3_eV_of_the_valence_band_top_percent": {"Te 5p": 95, "Zn 3d": 2, "the rest": 3}, "shares_within_0.3_eV_of_the_conduction_band_bottom_percent": {"Te 5p": 17, "Te 5s": 15, "the rest": 68}, "shares_of_the_highest_filled_state_percent": {"Te 5p": 96, "Zn 3d": 2, "the rest": 2}, "shares_of_the_lowest_empty_state_percent": {"Te 5s": 23, "Te 5p": 8, "the rest": 68}}, "ground_state": {"method": "r²SCAN+rVV10", "program": "our DFT code", "energy_above_hull_meV_per_atom": 23, "magnetic_order": "none"}, "notes_on_the_results": {"notes": ["The rest of the states lies in shells that aren't named, such as most elements' outer s, or in no orbital, as between the atoms. At the conduction-band bottom it is so large that the named shells are a poor description. Most metals' empty p shells aren't projected on, so their neighbours' counts and shares take in part of that weight.", "The remaining notes are on the crystal's structure and ground state.", "Another structure of this formula, one from Alexandria in space group I-42d, lies 7 meV per atom below the crystal."]}, "run_times": {"this_property": ["Our DFT code, r²SCAN+rVV10 single point with density of states (8 atoms, 144 k-points, 1,352-point k-mesh for the density of states): 67 s on 16 vCPUs (AMD EPYC)."]}}